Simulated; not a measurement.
{"formula": "SrCa2FeH8", "space_group": "P-3m1", "property": "Bader charges", "method": {"name": "r²SCAN, with Bader's analysis of the density", "program": "our DFT code", "known_error": "In our tests on over 100 crystals, our DFT code's and VASP's mean charges of an element differed by 0.01 e in the median, and by about 0.3 e at most, in perchlorates, where our DFT code's match a calculation with all the electrons."}, "notes": ["Sites are numbered by element in the order of the structure's list, and are given only where an element's atoms differ by 0.05 e or more.", "A Bader charge is not an oxidation state: in a salt it's usually smaller, and in an alloy it also counts how the atoms share the space.", "Our own script averages the atoms' charges, and gives any maximum of the density on a bond between two like atoms of a non-metal or metalloid to those atoms.", "The remaining notes are on the crystal's structure and ground state.", "The gap in r²SCAN is typically 20 to 30% too narrow, by our tests."], "structure": {"cell": {"a": 4.827, "c": 6.814}, "sites": [["Sr", "1a", 0, 0, 0], ["Ca", "2d", "1/3", "2/3", 0.3641], ["Fe", "1b", 0, 0, 0.5], ["H", "2d", "1/3", "2/3", 0.0413], ["H", "6i", 0.1536, 0.8464, 0.639]], "relaxed_in": "r²SCAN", "starting_structure": "a calculated one from the Alexandria database"}, "values": {"mean_charges_e": {"Sr": 1.55, "Ca": 1.46, "Fe": 0.35, "H": -0.6}, "charges_of_unlike_sites_e": {"H1": -0.75, "H2": -0.55}, "mean_basin_volumes_Å3": {"Sr": 20.2, "Ca": 12.8, "Fe": 11.0, "H": 10.1}}, "ground_state": {"method": "r²SCAN", "program": "our DFT code", "energy_above_hull_meV_per_atom": 62, "magnetic_order": "none"}, "run_times": {"this_property": ["Our DFT code, r²SCAN single point with Bader charges (12 atoms, 288 k-points): 8 s on 4 vCPUs (Intel Xeon)."]}}